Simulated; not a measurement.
{"formula": "SrAg2Sn2", "space_group": "C2/m", "property": "electric field gradients and quadrupole couplings", "method": {"name": "r²SCAN", "program": "dft", "known_error": "In our tests on 74 crystals, 83 quadrupole couplings of various elements lay typically 10% from the measured ones, and within 25% four times in five, though small ones can be far off."}, "notes": ["The gradients are for atoms at rest. Vzz is the tensor's principal value of largest size. A coupling is the size of eQVzz/h, for the isotope's tabulated quadrupole moment Q (Stone, IAEA, INDC(NDS)-0833, 2021).", "Spin–orbit coupling is left out, which can move the gradients at and beside Sn. In our tests it moved some heavy elements' by next to nothing, and Bi's in Bi₂Se₃ by over half."], "caution": "Some of these results are doubtful; see the notes after them.", "structure": {"cell": {"a": 12.424, "b": 4.698, "c": 4.717, "beta": 111.22}, "sites": [["Sr", "2a", 0, 0, 0], ["Ag", "4i", 0.2495, 0, 0.779], ["Sn", "4i", 0.378, 0, 0.3989]], "relaxed_in": "r²SCAN", "starting_structure": "a guess, made by putting other elements into another crystal's structure, and relaxing or resizing it with learned potentials"}, "values": {"sites": {"Sr": {"Vzz_1e21_V_per_m2": 1.28, "asymmetry": 0.09, "Vzz_axis": "at 58° to its shortest bond (to Sn)", "isotope": "87Sr", "quadrupole_coupling_size_MHz": 9.45, "highest_NQR_line_MHz": 1.57}, "Ag": {"Vzz_1e21_V_per_m2": -0.95, "asymmetry": 0.98}, "Sn": {"Vzz_1e21_V_per_m2": 7.44, "asymmetry": 0.02}}}, "ground_state": {"method": "r²SCAN", "program": "dft", "energy_above_hull_meV_per_atom": 0, "magnetic_order": "none"}, "notes_on_the_results": {"notes": ["At Ag and Sn, a coarser mesh of k-points may change the gradient by up to a quarter, or by 0.04 × 10²¹ V/m² where it is small.", "Where the asymmetry is near 1, Vzz's sign and axis say little."]}, "run_times": {"this_property": ["r²SCAN single point with electric field gradients, 2 runs (5 atoms): 12 s (1,620 k-points) and 19 s (3,087 k-points) on 16 vCPUs (AMD EPYC)."]}}